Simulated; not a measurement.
{"formula": "SnSe", "space_group": "Pnma", "property": "point defect", "of": {"defect": "O on Se's site"}, "method": {"name": "HSE06 supercell at one k-point, with the atoms relaxed from where r²SCAN+rVV10 left them after a search in PBEsol, and corrected for its size, with r²SCAN+rVV10's changes of energy in a larger supercell of 96 atoms", "program": "VASP 6.6.1, with our DFT code for the band gap and the permittivities, and pydefect 0.10.1 for the correction", "known_error": "This sort of defect wasn't checked systematically, but donors' levels deeper than 0.1 eV were 0.3 eV from measured ones on average, and anion vacancies' 0.5 eV; those tests had no larger supercell and no relaxation in the hybrid."}, "notes": ["Charges from +2 to −2 were calculated, in a supercell of 48 atoms whose images lie 10.0 Å apart. There, at one mean-value k-point, away from Γ, VASP relaxed 30 defect structures with PBEsol, and then, with r²SCAN+rVV10, the best at each charge that the defect held. A relaxation stops, often at its first step in the second functional, once it is predicted to gain under 4 meV more in the first or 8 meV in the second, and that gain is counted. One that runs out of steps may have up to 50 meV left. The size correction (after Kumagai and Oba) uses a static permittivity of 26 to 37 by axis.", "An electron that might trap itself beside it wasn't sought. Only the nearest neighbours are listed, so longer bonds may be left out."], "caution": "The crystal's structure or ground state is in some doubt; see the notes after the results.", "structure": {"cell": {"a": 11.528, "b": 4.121, "c": 4.577}, "sites": [["Sn", "4c", 0.1179, 0.25, 0.1162], ["Se", "4c", 0.3536, 0.25, 0.0145]], "relaxed_in": "r²SCAN+rVV10", "starting_structure": "a calculated one from the Materials Project"}, "values": {"host_band_gap_eV": 1.05, "stable_charges": [0], "transition_levels": []}, "ground_state": {"method": "r²SCAN+rVV10", "program": "our DFT code", "energy_above_hull_meV_per_atom": 0, "magnetic_order": "none"}, "notes_on_the_results": {"notes": ["VASP then relaxed the perfect cell and three of the defect's structures in HSE06, on the same lattice but without dispersion forces. The perfect cell's atoms moved by up to 0.02 Å, which gained 0.01 eV, and the defect's structures were given the same moves beforehand. The valence-band top is the perfect cell's highest level, moved by r²SCAN's step from its k-point to the true top. The gap of 1.05 eV is HSE06's by our DFT code on r²SCAN's structure, plus the 0.01 eV by which relaxing widened it at the cell's k-point. These values leave out spin–orbit coupling, which narrows the ground state's gap by 0.03 eV.", "With r²SCAN+rVV10, VASP also relaxed the states that are stable or nearly so in a larger supercell, of 96 atoms whose images lie 14.7 Å apart, and corrected them likewise. That changed their energies by +0.10 eV at 0. HSE06 wasn't run in that cell, and its energies at those charges are given the same changes.", "The defect is neutral at every Fermi level, with no level found in the gap. No positive state was found to be stable in the gap. No negative state was found to be stable in the gap.", "Counting from the valence-band top, the study from r²SCAN+rVV10's energies, in HSE06's gap of 1.04 eV on r²SCAN's structure, has no level in the gap.", "At a charge of 0, it has 3 Sn at 2.17 Å, where Se had 3 Sn at 2.76 Å, and lies 0.7 Å off the site.", "The defect's own relaxation in HSE06 gained 0.02 eV at +2, 0.02 eV at +1 and 0.01 eV at 0.", "The remaining notes are on the crystal's structure and ground state.", "At its size, the gap in r²SCAN+rVV10 is typically 20 to 40% too narrow, by our tests, and can be under half the real one."]}, "run_times": {"this_property": ["Our DFT code, r²SCAN single point, 2 runs (8 atoms): 13 s (192 k-points) and 19 s (48 k-points) on 4 vCPUs.", "Our DFT code, r²SCAN single point with band energies, 4 runs (8 atoms): from 7 s (96 k-points, bands at 4 k-points) to 11 s (48 k-points, bands at 50 k-points) on 4 vCPUs, summing to 35 s.", "Our DFT code, HSE06 single point with band energies (8 atoms, 72 k-points, bands at 7 k-points): 93 s on 16 vCPUs (AMD EPYC).", "Our DFT code, r²SCAN DFPT Γ-point phonons, permittivity and Born charges with their ground state (8 atoms, 100 k-points, 440-point k-mesh for the density and further k-points of its own for the field's response): 1.7 min on 16 vCPUs (AMD EPYC).", "pydefect, finite-size charge corrections, 34 runs: 2 to 3 s each on 4 vCPUs, summing to 76 s.", "Its runs, timed or not, include those on the perfect crystal, and the semilocal search for the defect's structures."]}}